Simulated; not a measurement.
{"formula": "Y4Pt2O", "space_group": "P2_1/m", "property": "orbital make-up of the electronic states", "method": {"name": "r²SCAN, with Löwdin's projections of the states", "program": "our DFT code", "known_error": "In our tests on 61 crystals, our DFT code and VASP agreed within 0.05 eV on a centre and 1 point on a share nine times in ten, but another choice of orbitals often changes a share by 10 to 60% of itself, and typically moves a centre by 0.1 eV, or by 0.3 for an early metal's d and 0.7 for a metal's p."}, "notes": ["Our DFT code projects the states on free atoms' orbitals, made orthogonal by Löwdin's method, and our own script averages over energy, so counts and shares are approximate.", "A shell's centre is the mean energy of the middle 80% of its filled states, over all its element's atoms, and its marks are the means around their 10% and 90% points. Its count includes its share of the bonds, so a formally empty shell has one too.", "What a shell has below the lowest energy that is counted, as in the 2s bands of N, O and F, is left out, so its count can be short.", "Energies are from the Fermi level, and states are counted down to −12 eV. A shell may have gaps between its marks, so its centre is a mean and needn't be a level. Weight in a distant band can pull a mark far out, and the centre too.", "Densities of states are of both spins, and are converged to about 5%, except beside narrow peaks and in dips. Those at the Fermi level are averaged over about 0.1 eV, so beside a steep edge they take in its tail.", "The rest of the states lies in shells that aren't named, such as most elements' outer s, or in no orbital, as between the atoms. Most metals' empty p shells aren't projected on, so their neighbours' counts and shares take in part of that weight.", "The d shell of Y is wide enough to take in part of the neighbours' states, so its weight in the filled states and at the Fermi level can be too high.", "These states are calculated without spin–orbit coupling, which would split Pt 5d."], "values": {"filled_shells": {"Y 4d": {"electrons_per_atom": 1.8, "centre_eV": -2.57, "lower_mark_eV": -5.6, "upper_mark_eV": -0.2}, "Pt 5d": {"electrons_per_atom": 9.0, "centre_eV": -3.49, "lower_mark_eV": -4.0, "upper_mark_eV": -3.0}, "O 2p": {"electrons_per_atom": 4.8, "centre_eV": -5.72, "lower_mark_eV": -6.0, "upper_mark_eV": -4.2}}, "states_at_the_fermi_level_per_eV_per_atom": 0.69, "mean_states_per_eV_per_atom_in_ranges_from_the_fermi_level": {"−1.5 to 0 eV": 0.49, "−0.3 to 0 eV": 0.65, "0 to 0.3 eV": 0.93, "0 to 1.5 eV": 0.63}, "shares_at_the_fermi_level_percent": {"Y 4d": 75, "Pt 5d": 5, "O 2p": 1, "the rest": 20}, "states_at_the_fermi_level_per_eV_per_atom_of_its_element": {"Y 4d": 0.89, "Pt 5d": 0.12, "O 2p": 0.04}}, "structure": {"cell": {"a": 6.607, "b": 6.846, "c": 7.546, "beta": 106.35}, "sites": [["Y", "2e", 0.0563, 0.25, 0.3775], ["Y", "2e", 0.072, 0.25, 0.9029], ["Y", "4f", 0.4917, 0.0082, 0.2513], ["Pt", "2e", 0.7219, 0.25, 0.0478], ["Pt", "2e", 0.7377, 0.25, 0.5652], ["O", "2e", 0.264, 0.25, 0.1936]], "relaxed_in": "r²SCAN", "starting_structure": "a calculated one from the Alexandria database"}, "ground_state": {"method": "r²SCAN", "program": "our DFT code", "energy_above_hull_meV_per_atom": 71, "magnetic_order": "none"}, "notes_on_the_results": {"notes": ["Within 1.5 eV of the Fermi level the density of states, per eV and atom and averaged over about 0.1 eV, is highest (1.06) at +0.25 eV. It stays above half of that from −0.42 to +0.62 eV. Within 1.5 eV of the Fermi level it is lowest (0.32) at −0.55 eV."]}, "run_times": {"this_property": ["Our DFT code, r²SCAN single point with density of states (14 atoms, 150 k-points, 990-point k-mesh for the density of states): 97 s on 16 vCPUs (Intel Xeon)."]}}